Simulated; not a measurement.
{"material": "amorphous Ti₀.₈Sr₀.₂O₁.₈ on 4H-SiC", "family": "amorphous insulators on GaN and silicon carbide", "design": {"channel": "4H-SiC", "host": "Ti", "guest": "Sr", "share": 0.2, "nitrogen": 0}, "what": "one periodic stack of amorphous Ti₀.₈Sr₀.₂O₁.₈ and 4H-SiC(0001), with two interfaces", "formula": "Sr7Ti28C120H24O75Si120", "method": "Quenched from the melt with the learned potential PET-MAD, and partly relaxed in r²SCAN with the channel's inner planes held. The barriers use this stack's line-up, HSE06 edges for the channel, and dielectric-dependent PBE0 edges for the vibrating glass. The channel is two mirrored halves, whose backs are capped with hydrogen and face each other across a gap.", "check_against_measurements": {"summary": "Barriers for holes were compared with 18 photoemission values from three groups, mostly of simple oxides on GaN. A change of insulator within one group's values was 0.63 eV off, against 1.03 eV for predicting no change, but among the metal oxides alone it was hardly better than predicting no change. Barriers for electrons failed the same check (1.6 eV off, no better than no change), and oxynitrides, the interface's own dipole and the other properties are unchecked.", "properties": {"barrier for holes": {"bar": "missed, with an error in a change of 0.63 eV, where 0.5 was allowed and predicting no change gives 1.03", "least_change_taken_as_resolved": "0.65 eV"}}, "failed": {"barrier for electrons": "an error in a change of 1.63 eV, against a bar of 0.50 and 1.60 for predicting no change"}}, "known_limit": "Against 12 measured cases on GaN and SiC, ten of this method's conduction edges were within about 0.8 eV, as often high as low. MgO's was about 3 eV too low, and that of an oxide of Al and Ti 1.5 eV too high. So a change in the barrier for electrons between insulators was no better than predicting none.", "caveats": ["By our own rule, a cell is partly crystallised if its cations' strongest Bragg peak is over half a perfect crystal's. Glassy ones have 0.15 to 0.4 of it, and some lie between.", "The hybrid's gaps of these glasses can miss those of real films by about 2 eV either way. Silica's is 9.9 eV against a measured 8.9 (Afanas'ev and Stesmans, 2000), and MgO's barriers on GaN are 2.3 eV for holes and 0.1 for electrons, against a measured 1.2 and 2.8 (Supardan and colleagues, 2019)."], "quench_ps": 13.8, "partly_crystallised": false, "strongest_bragg_peak_of_the_cations": 0.251, "barriers_ev": {"electrons": -0.335, "holes": 2.179}, "r2scan_gap_at_one_k_point_ev": 1.91, "largest_force_left_ev_angstrom": 0.295, "structure_from_learned_potential": {"lattice_angstrom": [[9.228, 5.328, 0.0], [-9.228, 5.328, 0.0], [0.0, 0.0, 44.728]], "sites_fractional": [["Si", 0.9949, 0.4972, 0.6153], ["Si", 0.1606, 0.8333, 0.614], ["Si", 0.0025, 0.0027, 0.6116], ["Si", 0.1678, 0.3353, 0.6125], ["Si", 0.3344, 0.6713, 0.6149], ["Si", 0.3356, 0.1662, 0.6096], ["Si", 0.5041, 0.5022, 0.6134], ["Si", 0.6628, 0.8339, 0.6123], ["Si", 0.4985, 0.9979, 0.6132], ["Si", 0.6658, 0.3366, 0.6116], ["Si", 0.8339, 0.6723, 0.6122], ["Si", 0.8293, 0.1667, 0.6128], ["C", 0.1633, 0.6654, 0.6009], ["C", 0.3314, 0.9967, 0.5988], ["C", 0.1679, 0.1693, 0.5979], ["C", 0.3352, 0.5029, 0.6002], ["C", 0.4983, 0.8337, 0.5981], ["C", 0.5002, 0.3358, 0.5978], ["C", 0.6663, 0.6687, 0.5983], ["C", 0.8329, 0.0011, 0.5995], ["C", 0.6638, 0.1675, 0.5985], ["C", 0.834, 0.5036, 0.5991], ["C", 0.999, 0.8359, 0.5976], ["C", 0.9995, 0.3337, 0.5995], ["Si", 0.1658, 0.6662, 0.5576], ["Si", 0.3329, 0.9986, 0.5565], ["Si", 0.1666, 0.1672, 0.5559], ["Si", 0.3338, 0.5009, 0.5572], ["Si", 0.4993, 0.8331, 0.5564], ["Si", 0.5003, 0.3342, 0.5559], ["Si", 0.6663, 0.6669, 0.5564], ["Si", 0.833, 1.0, 0.5567], ["Si", 0.6659, 0.1665, 0.5565], ["Si", 0.8341, 0.501, 0.5567], ["Si", 0.9998, 0.8336, 0.5561], ["Si", 1.0, 0.3338, 0.5569], ["C", 0.1667, 0.5, 0.5424], ["C", 0.3333, 0.8333, 0.5424], ["C", 0.1667, 1.0, 0.5424], ["C", 0.3333, 0.3333, 0.5424], ["C", 0.5, 0.6667, 0.5424], ["C", 0.5, 0.1667, 0.5424], ["C", 0.6667, 0.5, 0.5424], ["C", 0.8333, 0.8333, 0.5424], ["C", 0.6667, 1.0, 0.5424], ["C", 0.8333, 0.3333, 0.5424], ["C", 0.0, 0.6667, 0.5424], ["C", 0.0, 0.1667, 0.5424], ["Si", 0.1667, 0.5, 0.5001], ["Si", 0.3333, 0.8333, 0.5001], ["Si", 0.1667, 1.0, 0.5001], ["Si", 0.3333, 0.3333, 0.5001], ["Si", 0.5, 0.6667, 0.5001], ["Si", 0.5, 0.1667, 0.5001], ["Si", 0.6667, 0.5, 0.5001], ["Si", 0.8333, 0.8333, 0.5001], ["Si", 0.6667, 1.0, 0.5001], ["Si", 0.8333, 0.3333, 0.5001], ["Si", 0.0, 0.6667, 0.5001], ["Si", 0.0, 0.1667, 0.5001], ["C", 0.1667, 0.6667, 0.486], ["C", 0.3333, 0.0, 0.486], ["C", 0.1667, 0.1667, 0.486], ["C", 0.3333, 0.5, 0.486], ["C", 0.5, 0.8333, 0.486], ["C", 0.5, 0.3333, 0.486], ["C", 0.6667, 0.6667, 0.486], ["C", 0.8333, 0.0, 0.486], ["C", 0.6667, 0.1667, 0.486], ["C", 0.8333, 0.5, 0.486], ["C", 0.0, 0.8333, 0.486], ["C", 0.0, 0.3333, 0.486], ["Si", 0.1667, 0.6667, 0.4438], ["Si", 0.3333, 0.0, 0.4438], ["Si", 0.1667, 0.1667, 0.4438], ["Si", 0.3333, 0.5, 0.4438], ["Si", 0.5, 0.8333, 0.4438], ["Si", 0.5, 0.3333, 0.4438], ["Si", 0.6667, 0.6667, 0.4438], ["Si", 0.8333, 0.0, 0.4438], ["Si", 0.6667, 0.1667, 0.4438], ["Si", 0.8333, 0.5, 0.4438], ["Si", 0.0, 0.8333, 0.4438], ["Si", 0.0, 0.3333, 0.4438], ["C", 1.0, 0.5, 0.4299], ["C", 0.1667, 0.8333, 0.4299], ["C", 0.0, 0.0, 0.4299], ["C", 0.1667, 0.3333, 0.4299], ["C", 0.3333, 0.6667, 0.4299], ["C", 0.3333, 0.1667, 0.4299], ["C", 0.5, 0.5, 0.4299], ["C", 0.6667, 0.8333, 0.4299], ["C", 0.5, 1.0, 0.4299], ["C", 0.6667, 0.3333, 0.4299], ["C", 0.8333, 0.6667, 0.4299], ["C", 0.8333, 0.1667, 0.4299], ["Si", 1.0, 0.5, 0.3875], ["Si", 0.1667, 0.8333, 0.3875], ["Si", 0.0, 0.0, 0.3875], ["Si", 0.1667, 0.3333, 0.3875], ["Si", 0.3333, 0.6667, 0.3875], ["Si", 0.3333, 0.1667, 0.3875], ["Si", 0.5, 0.5, 0.3875], ["Si", 0.6667, 0.8333, 0.3875], ["Si", 0.5, 1.0, 0.3875], ["Si", 0.6667, 0.3333, 0.3875], ["Si", 0.8333, 0.6667, 0.3875], ["Si", 0.8333, 0.1667, 0.3875], ["C", 0.1667, 0.6667, 0.3734], ["C", 0.3333, 0.0, 0.3734], ["C", 0.1667, 0.1667, 0.3734], ["C", 0.3333, 0.5, 0.3734], ["C", 0.5, 0.8333, 0.3734], ["C", 0.5, 0.3333, 0.3734], ["C", 0.6667, 0.6667, 0.3734], ["C", 0.8333, 0.0, 0.3734], ["C", 0.6667, 0.1667, 0.3734], ["C", 0.8333, 0.5, 0.3734], ["C", 0.0, 0.8333, 0.3734], ["C", 0.0, 0.3333, 0.3734], ["H", 0.1667, 0.6667, 0.3495], ["H", 0.3333, 0.0, 0.3495], ["H", 0.1667, 0.1667, 0.3495], ["H", 0.3333, 0.5, 0.3495], ["H", 0.5, 0.8333, 0.3495], ["H", 0.5, 0.3333, 0.3495], ["H", 0.6667, 0.6667, 0.3495], ["H", 0.8333, 0.0, 0.3495], ["H", 0.6667, 0.1667, 0.3495], ["H", 0.8333, 0.5, 0.3495], ["H", 0.0, 0.8333, 0.3495], ["H", 0.0, 0.3333, 0.3495], ["Si", 0.0002, 0.5022, 0.0001], ["Si", 0.1691, 0.8322, 0.999], ["Si", 0.0052, 0.0058, 0.0], ["Si", 0.1641, 0.3322, 0.0002], ["Si", 0.3301, 0.6656, 0.9989], ["Si", 0.3379, 0.1702, 0.9985], ["Si", 0.502, 0.5006, 0.9989], ["Si", 0.6673, 0.8341, 0.0008], ["Si", 0.5034, 0.0019, 0.9996], ["Si", 0.6709, 0.3368, 0.9997], ["Si", 0.8358, 0.6718, 0.9995], ["Si", 0.8336, 0.1685, 0.0003], ["C", 0.1666, 0.6665, 0.0143], ["C", 0.3353, 0.0002, 0.0128], ["C", 0.1697, 0.1692, 0.0141], ["C", 0.3337, 0.5002, 0.0126], ["C", 0.499, 0.8322, 0.0133], ["C", 0.5039, 0.3364, 0.0135], ["C", 0.6674, 0.668, 0.0137], ["C", 0.8352, 0.0017, 0.0141], ["C", 0.668, 0.1686, 0.014], ["C", 0.8353, 0.5047, 0.0138], ["C", 0.0038, 0.8374, 0.0131], ["C", 0.9987, 0.3348, 0.0141], ["Si", 0.1667, 0.6667, 0.0563], ["Si", 0.3336, 0.9999, 0.0556], ["Si", 0.1672, 0.1669, 0.0562], ["Si", 0.3334, 0.5, 0.0557], ["Si", 0.4993, 0.8329, 0.056], ["Si", 0.5006, 0.3339, 0.0558], ["Si", 0.6667, 0.6665, 0.0562], ["Si", 0.8338, 0.0004, 0.0564], ["Si", 0.6667, 0.167, 0.0562], ["Si", 0.8337, 0.501, 0.0561], ["Si", 0.001, 0.8342, 0.0559], ["Si", 0.9995, 0.3336, 0.0563], ["C", 0.1667, 0.5, 0.0702], ["C", 0.3333, 0.8333, 0.0702], ["C", 0.1667, 1.0, 0.0702], ["C", 0.3333, 0.3333, 0.0702], ["C", 0.5, 0.6667, 0.0702], ["C", 0.5, 0.1667, 0.0702], ["C", 0.6667, 0.5, 0.0702], ["C", 0.8333, 0.8333, 0.0702], ["C", 0.6667, 1.0, 0.0702], ["C", 0.8333, 0.3333, 0.0702], ["C", 0.0, 0.6667, 0.0702], ["C", 0.0, 0.1667, 0.0702], ["Si", 0.1667, 0.5, 0.1126], ["Si", 0.3333, 0.8333, 0.1126], ["Si", 0.1667, 1.0, 0.1126], ["Si", 0.3333, 0.3333, 0.1126], ["Si", 0.5, 0.6667, 0.1126], ["Si", 0.5, 0.1667, 0.1126], ["Si", 0.6667, 0.5, 0.1126], ["Si", 0.8333, 0.8333, 0.1126], ["Si", 0.6667, 1.0, 0.1126], ["Si", 0.8333, 0.3333, 0.1126], ["Si", 0.0, 0.6667, 0.1126], ["Si", 0.0, 0.1667, 0.1126], ["C", 0.1667, 0.6667, 0.1267], ["C", 0.3333, 0.0, 0.1267], ["C", 0.1667, 0.1667, 0.1267], ["C", 0.3333, 0.5, 0.1267], ["C", 0.5, 0.8333, 0.1267], ["C", 0.5, 0.3333, 0.1267], ["C", 0.6667, 0.6667, 0.1267], ["C", 0.8333, 0.0, 0.1267], ["C", 0.6667, 0.1667, 0.1267], ["C", 0.8333, 0.5, 0.1267], ["C", 0.0, 0.8333, 0.1267], ["C", 0.0, 0.3333, 0.1267], ["Si", 0.1667, 0.6667, 0.1689], ["Si", 0.3333, 0.0, 0.1689], ["Si", 0.1667, 0.1667, 0.1689], ["Si", 0.3333, 0.5, 0.1689], ["Si", 0.5, 0.8333, 0.1689], ["Si", 0.5, 0.3333, 0.1689], ["Si", 0.6667, 0.6667, 0.1689], ["Si", 0.8333, 0.0, 0.1689], ["Si", 0.6667, 0.1667, 0.1689], ["Si", 0.8333, 0.5, 0.1689], ["Si", 0.0, 0.8333, 0.1689], ["Si", 0.0, 0.3333, 0.1689], ["C", 1.0, 0.5, 0.1828], ["C", 0.1667, 0.8333, 0.1828], ["C", 0.0, 0.0, 0.1828], ["C", 0.1667, 0.3333, 0.1828], ["C", 0.3333, 0.6667, 0.1828], ["C", 0.3333, 0.1667, 0.1828], ["C", 0.5, 0.5, 0.1828], ["C", 0.6667, 0.8333, 0.1828], ["C", 0.5, 1.0, 0.1828], ["C", 0.6667, 0.3333, 0.1828], ["C", 0.8333, 0.6667, 0.1828], ["C", 0.8333, 0.1667, 0.1828], ["Si", 1.0, 0.5, 0.2252], ["Si", 0.1667, 0.8333, 0.2252], ["Si", 0.0, 0.0, 0.2252], ["Si", 0.1667, 0.3333, 0.2252], ["Si", 0.3333, 0.6667, 0.2252], ["Si", 0.3333, 0.1667, 0.2252], ["Si", 0.5, 0.5, 0.2252], ["Si", 0.6667, 0.8333, 0.2252], ["Si", 0.5, 1.0, 0.2252], ["Si", 0.6667, 0.3333, 0.2252], ["Si", 0.8333, 0.6667, 0.2252], ["Si", 0.8333, 0.1667, 0.2252], ["C", 0.1667, 0.6667, 0.2393], ["C", 0.3333, 0.0, 0.2393], ["C", 0.1667, 0.1667, 0.2393], ["C", 0.3333, 0.5, 0.2393], ["C", 0.5, 0.8333, 0.2393], ["C", 0.5, 0.3333, 0.2393], ["C", 0.6667, 0.6667, 0.2393], ["C", 0.8333, 0.0, 0.2393], ["C", 0.6667, 0.1667, 0.2393], ["C", 0.8333, 0.5, 0.2393], ["C", 0.0, 0.8333, 0.2393], ["C", 0.0, 0.3333, 0.2393], ["H", 0.1667, 0.6667, 0.2632], ["H", 0.3333, 0.0, 0.2632], ["H", 0.1667, 0.1667, 0.2632], ["H", 0.3333, 0.5, 0.2632], ["H", 0.5, 0.8333, 0.2632], ["H", 0.5, 0.3333, 0.2632], ["H", 0.6667, 0.6667, 0.2632], ["H", 0.8333, 0.0, 0.2632], ["H", 0.6667, 0.1667, 0.2632], ["H", 0.8333, 0.5, 0.2632], ["H", 0.0, 0.8333, 0.2632], ["H", 0.0, 0.3333, 0.2632], ["O", 0.1747, 0.917, 0.8643], ["O", 0.6019, 0.7257, 0.8153], ["Ti", 0.6508, 0.6878, 0.6764], ["O", 0.1307, 0.2305, 0.9075], ["Ti", 0.422, 0.9339, 0.884], ["O", 0.1351, 0.313, 0.9642], ["O", 0.3439, 0.1762, 0.9633], ["O", 0.6403, 0.5356, 0.7043], ["O", 0.0552, 0.7843, 0.7058], ["O", 0.7042, 0.7062, 0.9124], ["Ti", 0.0072, 0.6039, 0.762], ["Ti", 0.4313, 0.5337, 0.8099], ["O", 0.7303, 0.8383, 0.7549], ["O", 0.3644, 0.0721, 0.7307], ["Ti", 0.9698, 0.2096, 0.8343], ["O", 0.5171, 0.7035, 0.6973], ["O", 0.5688, 0.9341, 0.9053], ["Ti", 0.5473, 0.0659, 0.7394], ["O", 0.5301, 0.5069, 0.65], ["Ti", 0.0364, 0.966, 0.846], ["O", 0.8315, 0.1592, 0.9628], ["O", 0.8955, 0.0263, 0.8506], ["Sr", 0.6232, 0.1646, 0.8151], ["O", 0.2039, 0.3351, 0.7358], ["O", 0.6925, 0.2007, 0.7579], ["O", 0.3394, 0.1675, 0.6464], ["Ti", 0.8186, 0.3041, 0.6748], ["O", 0.0828, 0.489, 0.7491], ["O", 0.165, 0.1643, 0.8381], ["Ti", 0.0303, 0.7465, 0.8823], ["O", 0.3658, 0.2934, 0.6948], ["Sr", 0.2391, 0.8145, 0.8141], ["Ti", 0.1781, 0.4112, 0.7725], ["O", 0.8396, 0.0043, 0.92], ["Ti", 0.2332, 0.1396, 0.8011], ["O", 0.8586, 0.3206, 0.9092], ["O", 0.1673, 0.8129, 0.9622], ["O", 0.456, 0.8942, 0.8479], ["Ti", 0.546, 0.5289, 0.9226], ["O", 0.1311, 0.8344, 0.6495], ["Ti", 0.6707, 0.9904, 0.9411], ["O", 0.9729, 0.4703, 0.6519], ["Ti", 0.001, 0.4374, 0.8785], ["O", 0.5738, 0.5547, 0.7718], ["O", 0.5102, 0.5083, 0.9622], ["Ti", 0.246, 0.1854, 0.7308], ["O", 0.9847, 0.6035, 0.9141], ["O", 0.612, 0.0004, 0.7075], ["O", 0.1148, 0.0719, 0.7015], ["Sr", 0.8865, 0.1277, 0.7439], ["O", 0.0047, 0.0156, 0.9624], ["O", 0.0281, 0.27, 0.793], ["O", 0.7589, 0.0348, 0.8003], ["Ti", 0.6332, 0.8674, 0.7859], ["Ti", 0.8306, 0.4379, 0.9336], ["Sr", 0.7905, 0.6099, 0.8153], ["O", 0.844, 0.6255, 0.755], ["O", 0.3081, 0.6614, 0.9621], ["Ti", 0.1733, 0.6715, 0.9378], ["O", 0.531, 0.0034, 0.9632], ["O", 0.8155, 0.1685, 0.649], ["O", 0.6681, 0.3466, 0.6479], ["Ti", 0.696, 0.6508, 0.7434], ["O", 0.1727, 0.3245, 0.65], ["O", 0.9998, 0.5073, 0.9629], ["Ti", 0.206, 0.1869, 0.6676], ["O", 0.9305, 0.3049, 0.7022], ["Ti", 0.2748, 0.4244, 0.8857], ["O", 0.6959, 0.3453, 0.9636], ["Ti", 0.9839, 0.8408, 0.6748], ["O", 0.4267, 0.5836, 0.9058], ["O", 0.8355, 0.6955, 0.6489], ["O", 0.0615, 0.9252, 0.8094], ["O", 0.3684, 0.0953, 0.8039], ["Sr", 0.6606, 0.8212, 0.8686], ["O", 0.3078, 0.5839, 0.7929], ["O", 0.3888, 0.4996, 0.8488], ["O", 0.6488, 0.827, 0.6489], ["Sr", 0.1851, 0.5164, 0.6929], ["O", 0.8386, 0.6877, 0.9629], ["Ti", 0.0078, 0.1756, 0.9381], ["O", 0.6747, 0.8439, 0.9634], ["O", 0.8948, 0.7637, 0.8592], ["O", 0.4133, 0.3512, 0.896], ["O", 0.0029, 0.864, 0.9128], ["O", 0.5023, 0.921, 0.769], ["Ti", 0.5588, 0.3251, 0.8794], ["O", 0.1108, 0.368, 0.8576], ["O", 0.6186, 0.3811, 0.8426], ["O", 0.8556, 0.2768, 0.8468], ["Ti", 0.8559, 0.8342, 0.9359], ["O", 0.6811, 0.4479, 0.909], ["O", 0.497, 0.9825, 0.6495], ["Ti", 0.2291, 0.8738, 0.7243], ["O", 0.1465, 0.0883, 0.7622], ["O", 0.0264, 0.0149, 0.6486], ["Sr", 0.2491, 0.0716, 0.9194], ["O", 0.82, 0.8122, 0.6963], ["O", 0.4767, 0.1281, 0.8845], ["Ti", 0.5615, 0.3656, 0.6823], ["O", 0.1617, 0.5042, 0.9041], ["O", 0.647, 0.2796, 0.6998], ["O", 0.3253, 0.804, 0.7035], ["O", 0.0325, 0.6006, 0.8585], ["O", 0.3163, 0.3468, 0.7914], ["O", 0.9949, 0.5862, 0.7995], ["Ti", 0.4917, 0.8566, 0.6798], ["O", 0.2539, 0.8067, 0.9061], ["O", 0.3428, 0.6821, 0.651], ["O", 0.1754, 0.785, 0.7598]]}, "structure_after_r2scan": {"lattice_angstrom": [[9.228, 5.328, 0.0], [-9.228, 5.328, 0.0], [0.0, 0.0, 44.728]], "sites_fractional": [["Si", 0.9943, 0.4955, 0.6148], ["Si", 0.16, 0.8314, 0.6137], ["Si", 0.0023, 0.002, 0.6123], ["Si", 0.1676, 0.3315, 0.6138], ["Si", 0.3336, 0.6712, 0.6149], ["Si", 0.3368, 0.1674, 0.61], ["Si", 0.5046, 0.5026, 0.6142], ["Si", 0.6632, 0.8334, 0.6123], ["Si", 0.4992, 0.9981, 0.6132], ["Si", 0.6654, 0.3364, 0.6114], ["Si", 0.833, 0.6712, 0.6128], ["Si", 0.8292, 0.1656, 0.6128], ["C", 0.1631, 0.6644, 0.6007], ["C", 0.3314, 0.997, 0.5992], ["C", 0.1683, 0.168, 0.5982], ["C", 0.3344, 0.5018, 0.6012], ["C", 0.4983, 0.8333, 0.5983], ["C", 0.5003, 0.3362, 0.5979], ["C", 0.6661, 0.6681, 0.5987], ["C", 0.8331, 0.0004, 0.5997], ["C", 0.6641, 0.1673, 0.5986], ["C", 0.8339, 0.5032, 0.5991], ["C", 0.9983, 0.8349, 0.598], ["C", 0.0001, 0.3321, 0.5999], ["Si", 0.1657, 0.6658, 0.5575], ["Si", 0.3328, 0.9987, 0.5566], ["Si", 0.1666, 0.1669, 0.5561], ["Si", 0.3336, 0.5005, 0.5575], ["Si", 0.4993, 0.833, 0.5565], ["Si", 0.5002, 0.3344, 0.556], ["Si", 0.6663, 0.6667, 0.5566], ["Si", 0.8332, 0.9998, 0.5568], ["Si", 0.6659, 0.1664, 0.5565], ["Si", 0.834, 0.501, 0.5567], ["Si", 0.9995, 0.8334, 0.5563], ["Si", 0.0003, 0.3334, 0.5571], ["C", 0.1667, 0.5, 0.5424], ["C", 0.3333, 0.8333, 0.5424], ["C", 0.1667, 1.0, 0.5424], ["C", 0.3333, 0.3333, 0.5424], ["C", 0.5, 0.6667, 0.5424], ["C", 0.5, 0.1667, 0.5424], ["C", 0.6667, 0.5, 0.5424], ["C", 0.8333, 0.8333, 0.5424], ["C", 0.6667, 1.0, 0.5424], ["C", 0.8333, 0.3333, 0.5424], ["C", 0.0, 0.6667, 0.5424], ["C", 0.0, 0.1667, 0.5424], ["Si", 0.1667, 0.5, 0.5001], ["Si", 0.3333, 0.8333, 0.5001], ["Si", 0.1667, 1.0, 0.5001], ["Si", 0.3333, 0.3333, 0.5001], ["Si", 0.5, 0.6667, 0.5001], ["Si", 0.5, 0.1667, 0.5001], ["Si", 0.6667, 0.5, 0.5001], ["Si", 0.8333, 0.8333, 0.5001], ["Si", 0.6667, 1.0, 0.5001], ["Si", 0.8333, 0.3333, 0.5001], ["Si", 0.0, 0.6667, 0.5001], ["Si", 0.0, 0.1667, 0.5001], ["C", 0.1667, 0.6667, 0.486], ["C", 0.3333, 0.0, 0.486], ["C", 0.1667, 0.1667, 0.486], ["C", 0.3333, 0.5, 0.486], ["C", 0.5, 0.8333, 0.486], ["C", 0.5, 0.3333, 0.486], ["C", 0.6667, 0.6667, 0.486], ["C", 0.8333, 0.0, 0.486], ["C", 0.6667, 0.1667, 0.486], ["C", 0.8333, 0.5, 0.486], ["C", 0.0, 0.8333, 0.486], ["C", 0.0, 0.3333, 0.486], ["Si", 0.1667, 0.6667, 0.4438], ["Si", 0.3333, 0.0, 0.4438], ["Si", 0.1667, 0.1667, 0.4438], ["Si", 0.3333, 0.5, 0.4438], ["Si", 0.5, 0.8333, 0.4438], ["Si", 0.5, 0.3333, 0.4438], ["Si", 0.6667, 0.6667, 0.4438], ["Si", 0.8333, 0.0, 0.4438], ["Si", 0.6667, 0.1667, 0.4438], ["Si", 0.8333, 0.5, 0.4438], ["Si", 0.0, 0.8333, 0.4438], ["Si", 0.0, 0.3333, 0.4438], ["C", 1.0, 0.5, 0.4299], ["C", 0.1667, 0.8333, 0.4299], ["C", 0.0, 0.0, 0.4299], ["C", 0.1667, 0.3333, 0.4299], ["C", 0.3333, 0.6667, 0.4299], ["C", 0.3333, 0.1667, 0.4299], ["C", 0.5, 0.5, 0.4299], ["C", 0.6667, 0.8333, 0.4299], ["C", 0.5, 1.0, 0.4299], ["C", 0.6667, 0.3333, 0.4299], ["C", 0.8333, 0.6667, 0.4299], ["C", 0.8333, 0.1667, 0.4299], ["Si", 1.0, 0.5, 0.3875], ["Si", 0.1667, 0.8333, 0.3875], ["Si", 0.0, 0.0, 0.3875], ["Si", 0.1667, 0.3333, 0.3875], ["Si", 0.3333, 0.6667, 0.3875], ["Si", 0.3333, 0.1667, 0.3875], ["Si", 0.5, 0.5, 0.3875], ["Si", 0.6667, 0.8333, 0.3875], ["Si", 0.5, 1.0, 0.3875], ["Si", 0.6667, 0.3333, 0.3875], ["Si", 0.8333, 0.6667, 0.3875], ["Si", 0.8333, 0.1667, 0.3875], ["C", 0.1667, 0.6667, 0.3734], ["C", 0.3333, 0.0, 0.3734], ["C", 0.1667, 0.1667, 0.3734], ["C", 0.3333, 0.5, 0.3734], ["C", 0.5, 0.8333, 0.3734], ["C", 0.5, 0.3333, 0.3734], ["C", 0.6667, 0.6667, 0.3734], ["C", 0.8333, 0.0, 0.3734], ["C", 0.6667, 0.1667, 0.3734], ["C", 0.8333, 0.5, 0.3734], ["C", 0.0, 0.8333, 0.3734], ["C", 0.0, 0.3333, 0.3734], ["H", 0.1667, 0.6667, 0.3495], ["H", 0.3333, 0.0, 0.3495], ["H", 0.1667, 0.1667, 0.3495], ["H", 0.3333, 0.5, 0.3495], ["H", 0.5, 0.8333, 0.3495], ["H", 0.5, 0.3333, 0.3495], ["H", 0.6667, 0.6667, 0.3495], ["H", 0.8333, 0.0, 0.3495], ["H", 0.6667, 0.1667, 0.3495], ["H", 0.8333, 0.5, 0.3495], ["H", 0.0, 0.8333, 0.3495], ["H", 0.0, 0.3333, 0.3495], ["Si", 0.9984, 0.4996, 0.0005], ["Si", 0.1676, 0.8324, 0.0003], ["Si", 0.0035, 0.0028, 0.0004], ["Si", 0.1627, 0.3295, 1.0], ["Si", 0.3283, 0.6641, 0.9991], ["Si", 0.3359, 0.1678, 0.9982], ["Si", 0.4996, 0.4984, 0.9984], ["Si", 0.6659, 0.8321, 0.0014], ["Si", 0.5028, 0.0004, 0.9997], ["Si", 0.6702, 0.335, 0.9997], ["Si", 0.834, 0.6696, 0.0], ["Si", 0.8329, 0.1663, 0.0004], ["C", 0.1651, 0.6654, 0.0145], ["C", 0.3351, 0.9995, 0.013], ["C", 0.1685, 0.1672, 0.0141], ["C", 0.332, 0.4984, 0.0123], ["C", 0.4976, 0.8306, 0.0135], ["C", 0.5024, 0.3345, 0.013], ["C", 0.6652, 0.6654, 0.0137], ["C", 0.8342, 1.0, 0.0142], ["C", 0.6674, 0.1671, 0.014], ["C", 0.8341, 0.5028, 0.014], ["C", 0.002, 0.8354, 0.0137], ["C", 0.9982, 0.3331, 0.0141], ["Si", 0.1663, 0.6664, 0.0564], ["Si", 0.3338, 0.9999, 0.0557], ["Si", 0.1671, 0.1666, 0.0561], ["Si", 0.3331, 0.4996, 0.0555], ["Si", 0.4989, 0.8324, 0.0561], ["Si", 0.5005, 0.3336, 0.0556], ["Si", 0.666, 0.6658, 0.0561], ["Si", 0.8338, 0.0002, 0.0564], ["Si", 0.6666, 0.1668, 0.0562], ["Si", 0.8334, 0.5007, 0.0562], ["Si", 0.0006, 0.8339, 0.0562], ["Si", 0.9994, 0.3331, 0.0563], ["C", 0.1667, 0.5, 0.0702], ["C", 0.3333, 0.8333, 0.0702], ["C", 0.1667, 1.0, 0.0702], ["C", 0.3333, 0.3333, 0.0702], ["C", 0.5, 0.6667, 0.0702], ["C", 0.5, 0.1667, 0.0702], ["C", 0.6667, 0.5, 0.0702], ["C", 0.8333, 0.8333, 0.0702], ["C", 0.6667, 1.0, 0.0702], ["C", 0.8333, 0.3333, 0.0702], ["C", 0.0, 0.6667, 0.0702], ["C", 0.0, 0.1667, 0.0702], ["Si", 0.1667, 0.5, 0.1126], ["Si", 0.3333, 0.8333, 0.1126], ["Si", 0.1667, 1.0, 0.1126], ["Si", 0.3333, 0.3333, 0.1126], ["Si", 0.5, 0.6667, 0.1126], ["Si", 0.5, 0.1667, 0.1126], ["Si", 0.6667, 0.5, 0.1126], ["Si", 0.8333, 0.8333, 0.1126], ["Si", 0.6667, 1.0, 0.1126], ["Si", 0.8333, 0.3333, 0.1126], ["Si", 0.0, 0.6667, 0.1126], ["Si", 0.0, 0.1667, 0.1126], ["C", 0.1667, 0.6667, 0.1267], ["C", 0.3333, 0.0, 0.1267], ["C", 0.1667, 0.1667, 0.1267], ["C", 0.3333, 0.5, 0.1267], ["C", 0.5, 0.8333, 0.1267], ["C", 0.5, 0.3333, 0.1267], ["C", 0.6667, 0.6667, 0.1267], ["C", 0.8333, 0.0, 0.1267], ["C", 0.6667, 0.1667, 0.1267], ["C", 0.8333, 0.5, 0.1267], ["C", 0.0, 0.8333, 0.1267], ["C", 0.0, 0.3333, 0.1267], ["Si", 0.1667, 0.6667, 0.1689], ["Si", 0.3333, 0.0, 0.1689], ["Si", 0.1667, 0.1667, 0.1689], ["Si", 0.3333, 0.5, 0.1689], ["Si", 0.5, 0.8333, 0.1689], ["Si", 0.5, 0.3333, 0.1689], ["Si", 0.6667, 0.6667, 0.1689], ["Si", 0.8333, 0.0, 0.1689], ["Si", 0.6667, 0.1667, 0.1689], ["Si", 0.8333, 0.5, 0.1689], ["Si", 0.0, 0.8333, 0.1689], ["Si", 0.0, 0.3333, 0.1689], ["C", 1.0, 0.5, 0.1828], ["C", 0.1667, 0.8333, 0.1828], ["C", 0.0, 0.0, 0.1828], ["C", 0.1667, 0.3333, 0.1828], ["C", 0.3333, 0.6667, 0.1828], ["C", 0.3333, 0.1667, 0.1828], ["C", 0.5, 0.5, 0.1828], ["C", 0.6667, 0.8333, 0.1828], ["C", 0.5, 1.0, 0.1828], ["C", 0.6667, 0.3333, 0.1828], ["C", 0.8333, 0.6667, 0.1828], ["C", 0.8333, 0.1667, 0.1828], ["Si", 1.0, 0.5, 0.2252], ["Si", 0.1667, 0.8333, 0.2252], ["Si", 0.0, 0.0, 0.2252], ["Si", 0.1667, 0.3333, 0.2252], ["Si", 0.3333, 0.6667, 0.2252], ["Si", 0.3333, 0.1667, 0.2252], ["Si", 0.5, 0.5, 0.2252], ["Si", 0.6667, 0.8333, 0.2252], ["Si", 0.5, 1.0, 0.2252], ["Si", 0.6667, 0.3333, 0.2252], ["Si", 0.8333, 0.6667, 0.2252], ["Si", 0.8333, 0.1667, 0.2252], ["C", 0.1667, 0.6667, 0.2393], ["C", 0.3333, 0.0, 0.2393], ["C", 0.1667, 0.1667, 0.2393], ["C", 0.3333, 0.5, 0.2393], ["C", 0.5, 0.8333, 0.2393], ["C", 0.5, 0.3333, 0.2393], ["C", 0.6667, 0.6667, 0.2393], ["C", 0.8333, 0.0, 0.2393], ["C", 0.6667, 0.1667, 0.2393], ["C", 0.8333, 0.5, 0.2393], ["C", 0.0, 0.8333, 0.2393], ["C", 0.0, 0.3333, 0.2393], ["H", 0.1667, 0.6667, 0.2632], ["H", 0.3333, 0.0, 0.2632], ["H", 0.1667, 0.1667, 0.2632], ["H", 0.3333, 0.5, 0.2632], ["H", 0.5, 0.8333, 0.2632], ["H", 0.5, 0.3333, 0.2632], ["H", 0.6667, 0.6667, 0.2632], ["H", 0.8333, 0.0, 0.2632], ["H", 0.6667, 0.1667, 0.2632], ["H", 0.8333, 0.5, 0.2632], ["H", 0.0, 0.8333, 0.2632], ["H", 0.0, 0.3333, 0.2632], ["O", 0.1426, 0.8869, 0.8638], ["O", 0.5605, 0.6947, 0.8146], ["Ti", 0.6565, 0.6964, 0.6774], ["O", 0.127, 0.2103, 0.9071], ["Ti", 0.4202, 0.9106, 0.8856], ["O", 0.1337, 0.3065, 0.9639], ["O", 0.3381, 0.1687, 0.9629], ["O", 0.635, 0.5343, 0.7059], ["O", 0.033, 0.7382, 0.7061], ["O", 0.6864, 0.6911, 0.9139], ["Ti", 0.0216, 0.6001, 0.7567], ["Ti", 0.4291, 0.4995, 0.8063], ["O", 0.7128, 0.7905, 0.756], ["O", 0.3746, 0.0765, 0.7351], ["Ti", 0.9406, 0.1625, 0.8282], ["O", 0.5133, 0.7057, 0.6966], ["O", 0.566, 0.9098, 0.9063], ["Ti", 0.5283, 0.0319, 0.7401], ["O", 0.5306, 0.5077, 0.6511], ["Ti", 0.0101, 0.926, 0.8428], ["O", 0.8319, 0.155, 0.9628], ["O", 0.8806, 0.9938, 0.8511], ["Sr", 0.5959, 0.1227, 0.8144], ["O", 0.1408, 0.2655, 0.7288], ["O", 0.6632, 0.1669, 0.7602], ["O", 0.3493, 0.1775, 0.6472], ["Ti", 0.8103, 0.3022, 0.6734], ["O", 0.0986, 0.4873, 0.7428], ["O", 0.1276, 0.1158, 0.8272], ["Ti", 0.0024, 0.718, 0.8816], ["O", 0.3595, 0.2818, 0.6984], ["Sr", 0.2569, 0.7685, 0.8091], ["Ti", 0.1473, 0.3681, 0.7645], ["O", 0.837, 0.9976, 0.9207], ["Ti", 0.1881, 0.054, 0.7943], ["O", 0.8495, 0.309, 0.9072], ["O", 0.1641, 0.818, 0.963], ["O", 0.4501, 0.8708, 0.8491], ["Ti", 0.5303, 0.5089, 0.9212], ["O", 0.132, 0.8268, 0.6495], ["Ti", 0.6689, 0.9843, 0.9414], ["O", 0.9713, 0.4679, 0.6516], ["Ti", 0.9769, 0.39, 0.8726], ["O", 0.5712, 0.5037, 0.7771], ["O", 0.5024, 0.5019, 0.9615], ["Ti", 0.2592, 0.1817, 0.7375], ["O", 0.9792, 0.6021, 0.9167], ["O", 0.6154, 0.9903, 0.7084], ["O", 0.1465, 0.0135, 0.6971], ["Sr", 0.8645, 0.0651, 0.728], ["O", 0.0015, 0.0068, 0.9626], ["O", 0.0056, 0.2423, 0.7877], ["O", 0.7543, 0.0059, 0.8027], ["Ti", 0.6268, 0.8422, 0.7857], ["Ti", 0.8272, 0.4288, 0.9326], ["Sr", 0.8093, 0.5579, 0.8156], ["O", 0.8404, 0.5955, 0.7565], ["O", 0.3028, 0.6609, 0.9624], ["Ti", 0.1637, 0.6749, 0.9403], ["O", 0.5302, 0.9996, 0.9633], ["O", 0.8137, 0.1652, 0.6492], ["O", 0.6659, 0.3462, 0.6478], ["Ti", 0.6856, 0.6074, 0.7463], ["O", 0.1734, 0.3141, 0.6513], ["O", 0.9985, 0.5031, 0.9632], ["Ti", 0.2079, 0.1712, 0.6698], ["O", 0.9121, 0.2962, 0.7022], ["Ti", 0.2534, 0.3862, 0.8815], ["O", 0.6974, 0.3411, 0.9635], ["Ti", 0.9917, 0.8297, 0.6757], ["O", 0.4131, 0.5543, 0.9004], ["O", 0.833, 0.6919, 0.6497], ["O", 0.0235, 0.8631, 0.8065], ["O", 0.3324, 0.0308, 0.804], ["Sr", 0.6446, 0.7905, 0.8671], ["O", 0.2929, 0.5214, 0.7873], ["O", 0.3677, 0.4388, 0.8433], ["O", 0.6484, 0.826, 0.649], ["Sr", 0.1695, 0.5019, 0.6884], ["O", 0.8364, 0.6856, 0.9636], ["Ti", 0.0068, 0.1651, 0.9385], ["O", 0.6734, 0.8409, 0.9641], ["O", 0.8643, 0.7275, 0.8584], ["O", 0.4041, 0.3228, 0.8949], ["O", 0.9849, 0.8454, 0.9117], ["O", 0.4897, 0.8843, 0.7719], ["Ti", 0.5522, 0.2985, 0.8807], ["O", 0.0877, 0.3157, 0.8527], ["O", 0.6116, 0.3438, 0.8438], ["O", 0.8356, 0.241, 0.8434], ["Ti", 0.8442, 0.8227, 0.9359], ["O", 0.6738, 0.4355, 0.9092], ["O", 0.4984, 0.9854, 0.6497], ["Ti", 0.2078, 0.8866, 0.7222], ["O", 0.1188, 0.0113, 0.7531], ["O", 0.028, 0.0132, 0.6492], ["Sr", 0.2382, 0.0468, 0.9202], ["O", 0.8282, 0.8305, 0.6956], ["O", 0.467, 0.1009, 0.8877], ["Ti", 0.5524, 0.3613, 0.6816], ["O", 0.1448, 0.4684, 0.896], ["O", 0.6414, 0.2817, 0.6991], ["O", 0.3317, 0.838, 0.704], ["O", 0.9872, 0.5569, 0.8583], ["O", 0.2884, 0.2641, 0.775], ["O", 0.0204, 0.5655, 0.7942], ["Ti", 0.4816, 0.8535, 0.6791], ["O", 0.2489, 0.792, 0.9066], ["O", 0.339, 0.6855, 0.6514], ["O", 0.1786, 0.7848, 0.7573]]}, "definitions": "The barrier for holes is the channel's valence edge less the insulator's, and that for electrons is the insulator's conduction edge less the channel's. By our own rule, the glass's valence edge passes over one filled level for every 20 anions, which in oxides usually puts it 0.2 to 0.7 eV under the highest, and with nitrogen can put it further. Its conduction edge passes over up to as many empty levels that are spread over fewer than ten atoms.", "run_times": ["r²SCAN and HSE06 on the channel's crystal (8 atoms): 8 s on 16 vCPUs (Intel Xeon).", "melt, quench and vibrations of the glass with PET-MAD, 6 runs (98 atoms): 1,017 to 2,001 s each on 4 vCPUs (AMD EPYC, Intel Xeon).", "r²SCAN relaxation of the glass in the DFT code, 6 runs (98 atoms): 176 to 836 s each on 16 vCPUs (Intel Xeon).", "levels of the glass in the DFT code, once with HSE06 and twice with dielectric-dependent PBE0, 6 runs (98 atoms): 339 to 502 s each on 16 vCPUs (Intel Xeon).", "melt and quench of the insulator on the channel with PET-MAD, 10 runs (278 atoms): 1,322 to 4,256 s each on 16 vCPUs (AMD EPYC).", "r²SCAN relaxation of the stack in the DFT code, 10 runs (374 atoms): 235 to 494 s each on 16 vCPUs (Intel Xeon)."]}